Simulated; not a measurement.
{"material": "amorphous Si₇₄N₂₆ at 2.586 g/cm³", "family": "covalent amorphous films", "design": {"base": "Si", "second": "N", "second_percent": 26, "third": null, "third_percent": 0, "fourth": null, "fourth_percent": 0, "packing": 101}, "nominal_atomic_percent": {"N": 26.0, "Si": 74.0}, "method": "One cell of this glass, which learned potentials quenched from the melt and DFT then relaxed. One cell's values scatter about the glass's. Springs hindered gas molecules from forming while it was hot, and where there is Si they also hinder any O from bonding to C or H. The density is an input. So fast a quench leaves far more dangling bonds than a real film has, and the composition may really crystallise or unmix. VASP then calculated the cells in r²SCAN+rVV10 at one k-point, without spin. A cell counts as relaxed if no force is over 0.15 eV/Å. A learned potential proposes how the ions follow a strain or a field, and directions in which it slides are pinned. That can leave one cell's modulus a fifth too high. The moduli are Voigt's averages, an upper bound. Neighbours are counted within 0.4 Å of the sum of their covalent radii but not across four-membered rings, and their means are over the atoms other than hydrogen. The mean bond length averages each kind of bond's median, and leaves out bonds to hydrogen. The formation energy is from the elements' crystals and molecules, whose runs had their own cutoff and k-meshes, with no correction. The electrons' responses are plain r²SCAN's. The spectrum is of independent electrons on a finer mesh, with the empty bands raised by HSE06's shift. The index is at 633 nm, from ε∞ in a finite field, with that spectrum's dispersion. A defect's absorption can pull a cell's index below √ε∞.", "check_against_measurements": {"summary": "Against measurements on deposited films, at their measured densities, this method's mean error, and its root-mean-square error in a change, were: Young's modulus 15% high and 31% (9 cases, and 4 with no value); index 31% high and 76% (10 cases, and 7 with no value); dielectric constant κ 4% low and 23% (13 cases, and 1 with no value). Over amorphous materials of all sorts, they were 1% high and 2% for 50 bond lengths, and 1% high and 13% for 53 coordination numbers. The index did no better than predicting no change. No formation energy or thermal conductivity was compared.", "properties": {"Young's modulus": {"bar": "missed, with an error in a change of 31%, against a bar of 22% and 143% for predicting no change", "least_change_taken_as_resolved": "37%"}, "dielectric constant κ": {"bar": "missed, with an error in a change of 23%, against a bar of 15% and 40% for predicting no change", "least_change_taken_as_resolved": "27%"}, "mean bond length": {"bar": "missed, with an error in a change of 2.7% among films, against a bar of 2% and 22% for predicting no change", "least_change_taken_as_resolved": "4%"}, "mean coordination number": {"bar": "missed, with an error in a change of 13% (15% among films), against a bar of 10% and 69% for predicting no change", "least_change_taken_as_resolved": "17%"}}, "failed": {"refractive index": "an error in a change of 76%, against a bar of 3.5% and 18% for predicting no change"}}, "atoms_in_the_cell": {"N": 26, "Si": 74}, "density_g_per_cm3": 2.586, "youngs_modulus_gpa": 153.072, "mean_coordination": 3.74, "mean_bond_length_angstrom": 2.102, "formation_energy_ev_per_atom": -0.277, "pressure_gpa": -0.042, "static_dielectric_constant": 17.109, "refractive_index": 3.702, "bulk_modulus_gpa": 104.689, "shear_modulus_gpa": 60.921, "electronic_dielectric_constant": 13.237, "hse06_gap_between_levels_at_gamma_ev": 0.814, "failures": [], "structure_from_the_learned_potential": {"cubic_cell_side_angstrom": 11.618, "positions_angstrom": {"N": [[3.223, 3.118, 9.635], [7.638, 2.128, 7.693], [4.503, 5.511, 10.983], [7.845, 1.974, 2.15], [9.069, 5.513, 1.912], [5.931, 3.645, 9.363], [7.401, 5.107, 4.192], [7.351, 1.435, 11.035], [7.724, 2.352, 4.901], [5.86, 3.777, 6.378], [5.638, 3.261, 3.342], [8.567, 3.666, 9.977], [4.951, 1.537, 8.04], [6.626, 0.009, 6.216], [9.777, 3.636, 3.622], [4.076, 5.395, 8.138], [7.008, 6.703, 0.196], [6.541, 3.915, 0.502], [4.747, 1.081, 10.856], [6.171, 10.914, 9.034], [9.999, 6.375, 4.451], [4.193, 10.682, 7.071], [5.292, 5.753, 2.233], [9.912, 0.861, 3.857], [7.443, 7.584, 2.82], [2.74, 0.187, 9.209]], "Si": [[8.566, 10.418, 1.464], [6.312, 2.725, 1.829], [9.136, 6.939, 7.438], [0.029, 4.834, 9.142], [4.02, 8.534, 9.351], [1.473, 2.21, 3.326], [4.455, 1.676, 0.861], [7.969, 9.166, 3.5], [6.492, 10.1, 5.258], [1.362, 2.344, 6.922], [3.392, 6.892, 10.91], [1.51, 7.005, 2.343], [0.109, 4.114, 6.08], [2.735, 3.275, 1.607], [2.01, 6.528, 4.489], [6.221, 0.137, 10.598], [4.724, 5.087, 6.539], [8.815, 2.183, 3.589], [5.539, 11.614, 7.57], [11.513, 6.277, 5.377], [9.031, 5.194, 3.618], [2.335, 10.347, 0.857], [2.985, 10.346, 8.252], [10.234, 4.574, 0.974], [8.486, 1.115, 0.741], [9.68, 4.947, 10.409], [5.495, 7.043, 5.589], [6.207, 9.104, 8.909], [3.311, 7.867, 5.815], [6.609, 9.896, 0.35], [10.007, 8.616, 0.875], [1.569, 11.35, 10.475], [6.085, 2.827, 7.827], [4.4, 4.444, 9.582], [0.96, 10.587, 2.771], [9.26, 7.178, 9.741], [9.239, 10.571, 9.166], [2.903, 2.135, 5.208], [9.824, 0.227, 5.526], [4.938, 9.45, 1.933], [3.121, 8.146, 1.176], [10.945, 8.299, 6.557], [9.957, 8.162, 4.396], [7.311, 8.049, 10.672], [11.511, 3.858, 3.783], [11.243, 8.068, 10.515], [6.612, 3.635, 4.767], [3.171, 4.546, 4.914], [7.866, 1.239, 6.207], [9.974, 4.671, 7.391], [1.521, 3.05, 9.183], [4.099, 10.052, 5.451], [11.608, 0.479, 6.954], [3.887, 1.504, 9.426], [2.763, 11.559, 4.193], [0.841, 4.854, 1.728], [7.061, 3.17, 10.642], [9.188, 9.884, 6.838], [11.252, 0.875, 2.683], [5.82, 5.504, 0.559], [11.453, 8.568, 2.693], [3.1, 6.913, 8.009], [1.356, 6.661, 9.683], [11.55, 10.02, 9.423], [0.888, 9.936, 7.302], [7.16, 8.348, 6.842], [4.36, 4.406, 2.947], [8.295, 6.978, 1.386], [10.359, 1.001, 8.874], [9.008, 2.86, 8.487], [10.553, 2.149, 0.767], [6.368, 6.396, 3.507], [3.909, 11.501, 2.181], [0.27, 1.622, 10.552]]}}, "structure_relaxed_by_dft": {"cubic_cell_side_angstrom": 11.618, "positions_angstrom": {"N": [[3.197, 3.121, 9.622], [7.609, 2.098, 7.679], [4.523, 5.519, 10.991], [7.843, 1.963, 2.155], [9.084, 5.492, 1.913], [5.916, 3.624, 9.364], [7.387, 5.088, 4.192], [7.34, 1.416, 11.046], [7.723, 2.344, 4.896], [5.86, 3.766, 6.384], [5.628, 3.237, 3.346], [8.547, 3.652, 9.965], [4.898, 1.528, 8.018], [6.575, 0.001, 6.177], [9.78, 3.667, 3.647], [4.081, 5.392, 8.141], [7.027, 6.703, 0.214], [6.544, 3.905, 0.51], [4.731, 1.095, 10.837], [6.146, 10.938, 9.023], [9.947, 6.419, 4.479], [4.16, 10.646, 7.087], [5.304, 5.746, 2.242], [9.936, 0.899, 3.851], [7.516, 7.53, 2.844], [2.696, 0.162, 9.219]], "Si": [[8.591, 10.408, 1.417], [6.301, 2.697, 1.828], [9.198, 6.947, 7.555], [0.019, 4.846, 9.145], [4.091, 8.526, 9.332], [1.412, 2.321, 3.309], [4.428, 1.671, 0.852], [7.85, 9.197, 3.431], [6.416, 10.121, 5.204], [1.321, 2.323, 6.906], [3.466, 6.949, 10.965], [1.587, 7.117, 2.306], [0.113, 4.16, 6.102], [2.718, 3.314, 1.596], [2.016, 6.472, 4.427], [6.194, 0.129, 10.606], [4.754, 5.098, 6.548], [8.825, 2.213, 3.585], [5.494, 11.605, 7.558], [11.52, 6.283, 5.307], [9.012, 5.216, 3.63], [2.275, 10.376, 0.804], [2.971, 10.312, 8.29], [10.258, 4.553, 0.989], [8.49, 1.112, 0.747], [9.683, 4.898, 10.446], [5.551, 7.055, 5.593], [6.292, 9.132, 8.914], [3.329, 7.793, 5.791], [6.577, 9.901, 0.373], [10.074, 8.622, 0.934], [1.476, 11.361, 10.472], [6.054, 2.803, 7.828], [4.393, 4.443, 9.589], [0.972, 10.656, 2.738], [9.283, 7.135, 9.847], [9.211, 10.508, 9.017], [2.817, 2.112, 5.175], [9.814, 0.214, 5.481], [5.171, 9.458, 2.219], [3.284, 8.274, 1.237], [11.038, 8.228, 6.596], [9.89, 8.206, 4.423], [7.32, 8.067, 10.713], [11.515, 3.981, 3.76], [11.279, 8.038, 10.563], [6.604, 3.62, 4.764], [3.21, 4.515, 4.929], [7.847, 1.213, 6.19], [9.947, 4.687, 7.37], [1.496, 3.056, 9.158], [4.032, 10.009, 5.475], [11.574, 0.461, 6.964], [3.845, 1.491, 9.417], [2.848, 11.546, 4.145], [0.842, 4.959, 1.738], [7.05, 3.157, 10.647], [9.201, 9.77, 6.605], [11.271, 0.925, 2.672], [5.838, 5.499, 0.567], [11.488, 8.638, 2.801], [3.118, 6.927, 8.015], [1.398, 6.64, 9.726], [11.485, 9.982, 9.437], [0.865, 9.906, 7.352], [7.219, 8.305, 6.864], [4.367, 4.395, 2.947], [8.343, 6.964, 1.387], [10.294, 0.995, 8.834], [8.974, 2.867, 8.455], [10.546, 2.158, 0.759], [6.376, 6.388, 3.508], [3.917, 11.439, 2.082], [0.194, 1.645, 10.503]]}}, "run_times": ["melt and quenches on learned NEPs in LAMMPS, and an anneal on PET-MAD-S 1.6, 6 runs (100 atoms): 4,450 to 7,091 s each on 4 vCPUs (AMD EPYC).", "r²SCAN+rVV10 relaxation in VASP, 6 runs (100 atoms): 409 to 1,230 s each on 16 vCPUs (AMD EPYC, Intel Xeon).", "r²SCAN response to a field in VASP, 3 runs (100 atoms): 723 to 2,934 s each on 16 vCPUs (AMD EPYC, Intel Xeon).", "r²SCAN+rVV10 force constants in VASP, 3 runs (100 atoms): 553 to 1,034 s each on 16 vCPUs (AMD EPYC, Intel Xeon).", "r²SCAN+rVV10 elastic constants in VASP, 6 runs (100 atoms): 902 to 1,538 s each on 16 vCPUs (AMD EPYC, Intel Xeon).", "HSE06 levels in VASP, 4 runs (100 atoms): 100 to 149 s each on 16 vCPUs (AMD EPYC, Intel Xeon).", "r²SCAN optical spectrum in VASP, 4 runs (100 atoms): 441 to 725 s each on 16 vCPUs (AMD EPYC, Intel Xeon).", "r²SCAN response to a field in VASP, with no result: 4,595 s on 16 vCPUs (AMD EPYC)."]}